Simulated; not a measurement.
{"formula": "Nb2Pt3S8", "space_group": "Pbam", "property": "electronic permittivity and Born charges", "method": {"name": "HSE06 perturbation theory, with the ions held, on the structure from r²SCAN", "program": "dft", "known_error": "In our tests of HSE06 on 19 crystals without moments, the electronic permittivity was typically 2% from the measured one, and at worst 35% too low."}, "notes": ["The structure's stability wasn't tested in HSE06.", "The values leave out spin–orbit coupling."], "caution": "Some of these results are doubtful; see the notes after them.", "values": {"electronic_permittivity": null, "refractive_index": null, "principal_refractive_indices": null, "birefringence": null, "reflectance_below_the_gap": null, "electronic_polarisability_Å3_per_formula_unit": null, "electronic_permittivity_tensor": null, "born_charges_e": null}, "structure": {"cell": {"a": 10.62, "b": 14.566, "c": 3.471}, "sites": [["Pt", "2a", 0, 0, 0], ["Pt", "4g", 0.1421, 0.2741, 0], ["Nb", "4h", 0.197, 0.8761, 0.5], ["S", "4g", 0.0301, 0.8419, 0], ["S", "4g", 0.2201, 0.999, 0], ["S", "4h", 0.0716, 0.371, 0.5], ["S", "4h", 0.2362, 0.7098, 0.5]], "relaxed_in": "r²SCAN", "starting_structure": "a guess, made by putting other elements into another crystal's structure, and relaxing or resizing it with learned potentials"}, "ground_state": {"method": "r²SCAN", "program": "dft", "energy_above_hull_meV_per_atom": 0, "magnetic_order": "none"}, "notes_on_the_results": {"notes": ["Those differ slightly, which adds to the error of any difference between the runs, and can by itself fail a check.", "The numbers that follow are only as calculated, and are too unsure to count as results. The response to a field didn't converge with the k-points of our usual mesh, and no finer one was run.", "Electronic permittivity ε∞, with the ions held: 9.00 along a, 8.75 along b and 11.60 along c, with a mean of 9.78. Well below the gap and above the vibrations, the mean gives a refractive index of 3.128, and the birefringence is 0.447.", "Born charges in e, as means over directions, with their range over an element's sites: Pt −1.34 to 0.00, Nb +3.33, S −1.00 to −0.41.", "Where the gap without exact exchange is narrow or closed, as it is here, HSE06's electronic permittivity can be far off.", "The remaining notes are on the crystal's structure and ground state.", "At its size, the gap in r²SCAN is typically 20 to 40% too narrow, by our tests, and can be under half the real one."]}, "run_times": {"this_property": ["HSE06 single point (26 atoms, 20 k-points): 51 s on 16 vCPUs (Intel Xeon).", "HSE06 DFPT permittivity and Born charges with their ground state (26 atoms, 20 k-points): 65 min on 32 vCPUs (Intel Xeon).", "r²SCAN DFPT permittivity and Born charges with their ground state (26 atoms, 20 k-points): 4.3 min on 16 vCPUs (Intel Xeon).", "r²SCAN DFPT permittivity and Born charges with their ground state (26 atoms, 60 k-points, 300-point k-mesh for the density and further k-points of its own for the field's response): 12 min on 16 vCPUs (Intel Xeon).", "Together these used 40 vCPU-hours."]}}